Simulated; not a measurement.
{"formula": "MnTi3S6", "space_group": "R-3", "property": "band gap", "method": {"name": "HSE06, without phonons or spin–orbit coupling", "program": "dft", "known_error": "In our tests on 44 magnetic insulators of 3d metals, HSE06 missed the measured gap, mostly an edge of absorption, by 0.7 eV on average, and was usually too wide."}, "notes": ["The least direct gap is taken within one spin.", "HSE06 can hold up moments and open a false gap in a compound that is really a metal, as many with one d electron or a mixed valence are.", "Coordinates of k are in the reciprocal axes of the conventional cell.", "The remaining notes are on the crystal's structure and ground state.", "Without a U, r²SCAN can turn an insulating sulfide or selenide with moments into a metal, as r²SCAN did GaV₄S₈ in our tests, though most such metals had no gap in HSE06 either.", "r²SCAN can give a metal moments that are too large, or that the real one lacks, and can choose the wrong order."], "structure": {"cell": {"a": 5.954, "c": 17.903}, "sites": [["Mn", "3a", 0, 0, 0], ["Ti", "3b", 0, 0, 0.5], ["Ti", "6c", 0, 0, 0.1698], ["S", "18f", 0.0026, 0.3331, 0.0865]], "relaxed_in": "r²SCAN", "starting_structure": "a calculated one from the Alexandria database"}, "values": {"band_gap_eV": 0.36, "gap_type": "between opposite spins", "valence_top_at": "zone-boundary point k = (0, 0.5, 1)", "conduction_bottom_at": "zone-boundary point k = (0.5, 0, 0.5)", "least_direct_gap_eV": 0.67, "least_direct_gap_at": "Γ"}, "ground_state": {"method": "r²SCAN", "program": "dft", "energy_above_hull_meV_per_atom": 0, "band_gap_eV": 0.0, "magnetic_order": "ferrimagnetic"}, "notes_on_the_results": {"notes": ["The valence top is in the minority spin, and the conduction bottom in the other."]}, "run_times": {"this_property": ["HSE06 single point with band energies, 2 runs (10 atoms, 98 k-points, spin-polarised): 83 s (bands at 8 k-points) and 1.9 min (bands at 3 k-points) on 16 vCPUs (AMD EPYC).", "PBEsol+U single point, 2 runs (10 atoms, 16 k-points, spin-polarised): 8 s each on 4 vCPUs (AMD EPYC).", "PBEsol+U search for the lowest filling of the orbitals (10 atoms, 16 k-points, spin-polarised, light settings): 2.1 min on 4 vCPUs (AMD EPYC).", "HSE06 single point with band energies (10 atoms, 98 k-points, bands at 8 k-points, spin-polarised): 5.7 min on 16 vCPUs (AMD EPYC).", "Together these used 2.5 vCPU-hours."]}}